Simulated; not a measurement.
{"formula": "CaScSe2", "space_group": "P4/nmm", "property": "electric field gradients and quadrupole couplings", "method": {"name": "r²SCAN", "program": "dft", "known_error": "In our tests on 74 crystals, 83 quadrupole couplings of various elements lay typically 10% from the measured ones, and within 25% four times in five, though small ones can be far off."}, "notes": ["The gradients are for atoms at rest. Vzz is the tensor's principal value of largest size. A coupling is the size of eQVzz/h, for the isotope's tabulated quadrupole moment Q (Stone, IAEA, INDC(NDS)-0833, 2021). A site's number counts its element's sites in the structure's order."], "caution": "Some of these results are doubtful; see the notes after them.", "structure": {"origin_choice": 2, "cell": {"a": 4.016, "c": 11.398}, "sites": [["Ca", "2c", 0.25, 0.25, 0.1285], ["Sc", "2c", 0.25, 0.25, 0.6165], ["Se", "2c", 0.25, 0.25, 0.3808], ["Se", "2c", 0.25, 0.25, 0.8652]], "relaxed_in": "r²SCAN", "starting_structure": "a calculated one from the Open Quantum Materials Database"}, "values": {"sites": {"Ca": {"Vzz_1e21_V_per_m2": 1.82, "asymmetry": 0.0, "isotope": "43Ca", "quadrupole_coupling_size_MHz": 1.79, "highest_NQR_line_MHz": 0.385}, "Sc": {"Vzz_1e21_V_per_m2": -1.82, "asymmetry": 0.0, "Vzz_axis": "along c (towards a neighbouring Se)", "isotope": "45Sc", "quadrupole_coupling_size_MHz": 9.68, "highest_NQR_line_MHz": 2.08}, "Se1": {"Vzz_1e21_V_per_m2": -5.52, "asymmetry": 0.0}, "Se2": {"Vzz_1e21_V_per_m2": 6.67, "asymmetry": 0.0}}}, "ground_state": {"method": "r²SCAN", "program": "dft", "energy_above_hull_meV_per_atom": 66, "magnetic_order": "none"}, "notes_on_the_results": {"notes": ["At Ca, Se1 and Se2, a coarser mesh of k-points may change the gradient by up to a quarter, or by 0.04 × 10²¹ V/m² where it is small."]}, "run_times": {"this_property": ["r²SCAN single point with electric field gradients (8 atoms, 2,000 k-points): 23 s on 16 vCPUs (Intel Xeon).", "r²SCAN single point with electric field gradients (8 atoms, 968 k-points): 33 s on 4 vCPUs (Intel Xeon).", "Together these used 8.3 vCPU-minutes."]}}